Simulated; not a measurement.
{"formula": "GaTe", "space_group": "P-6m2", "property": "band gap", "method": {"name": "HSE06, without phonons or spin–orbit coupling, but for the values that name the coupling", "program": "dft", "known_error": "In our tests on 150 semiconductors to which it gave 1 to 4 eV, HSE06 missed the measured gap by 0.3 eV on average, and was up to about 1 eV too narrow in ionic ones."}, "notes": ["HSE06's band edges were sought on its k-mesh, at points where the ground state's bands lie at or near their edges, and where its own levels pointed to a narrower gap. So a place that symmetry doesn't fix is usually taken from those bands, and is only rough.", "The change that spin–orbit coupling makes to the gap is from HSE06 made self-consistent with it.", "In our tests on 16 gaps under 4 eV, HSE06 with the coupling was 0.2 eV narrower than measured on average, and it can be 1 eV narrower in an ionic crystal.", "Coordinates of k are in the reciprocal axes of the conventional cell."], "values": {"band_gap_eV": 1.08, "gap_type": "indirect", "valence_top_at": "Γ", "conduction_bottom_at": "near k = (0.5, 0, 0.19)", "least_direct_gap_eV": 1.43, "least_direct_gap_at": "Γ", "band_gap_with_spin_orbit_eV": 0.96, "least_direct_gap_with_spin_orbit_eV": 1.33}, "measured": ["Measured on GaTe (layered, C2/m): band gap 1.8 eV (0 K).", "Measured on GaTe (P63/mmc): smallest direct gap 1.45 eV (film, optical transmission)."], "structure": {"cell": {"a": 4.071, "c": 16.916}, "sites": [["Ga", "2g", 0, 0, 0.0717], ["Ga", "2h", "1/3", "2/3", 0.4283], ["Te", "2g", 0, 0, 0.354], ["Te", "2i", "2/3", "1/3", 0.1461]], "relaxed_in": "r²SCAN+rVV10", "starting_structure": "a calculated one from the Alexandria database"}, "ground_state": {"method": "r²SCAN+rVV10", "program": "dft", "energy_above_hull_meV_per_atom": 0, "band_gap_eV": 0.69, "band_gap_with_spin_orbit_eV": 0.6, "magnetic_order": "none"}, "run_times": {"this_property": ["HSE06 single point with band energies, 2 runs (8 atoms): 20 s (16 k-points, bands at 1 k-point) and 61 s (98 k-points, bands at 3 k-points) on 16 vCPUs (AMD EPYC).", "HSE06+SOC single point with band energies (8 atoms, 16 k-points, bands at 1 k-point): 1.9 min on 16 vCPUs (AMD EPYC).", "Together these used 53 vCPU-minutes."]}}